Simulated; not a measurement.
{"formula": "TlLu2F7", "space_group": "Cmmm", "property": "band gap", "method": {"name": "HSE06, without phonons or spin–orbit coupling, but for the values that name the coupling", "program": "dft", "known_error": "In our tests on ten halides of Tl or Pb, HSE06 without spin–orbit coupling missed the measured gap by 0.3 eV on average, either way."}, "notes": ["The change that spin–orbit coupling makes to the gap is from HSE06 made self-consistent with it.", "In our tests on five halides of Tl or Pb, HSE06's gap with the coupling was 0.4 to 1.0 eV narrower than the measured one.", "Coordinates of k are in the reciprocal axes of the conventional cell."], "values": {"band_gap_eV": 6.52, "gap_type": "indirect", "valence_top_at": "zone-boundary point k = (0, 1, 0.5)", "conduction_bottom_at": "zone-boundary point k = (0.5, 0.5, 0)", "least_direct_gap_eV": 6.83, "least_direct_gap_at": "zone-boundary point k = (0.5, 0.5, 0)", "band_gap_with_spin_orbit_eV": 6.26, "least_direct_gap_with_spin_orbit_eV": 6.56}, "structure": {"cell": {"a": 6.876, "b": 11.133, "c": 4.27}, "sites": [["Tl", "2a", 0, 0, 0], ["Lu", "4j", 0, 0.3071, 0.5], ["F", "2c", 0.5, 0, 0.5], ["F", "4i", 0, 0.2955, 0], ["F", "8q", 0.1891, 0.1452, 0.5]], "relaxed_in": "r²SCAN", "starting_structure": "a calculated one, made by putting other elements into a structure from the Materials Project or the Crystallography Open Database and relaxing it with the learned potential PET-OMat"}, "ground_state": {"method": "r²SCAN", "program": "dft", "energy_above_hull_meV_per_atom": 21, "band_gap_eV": 5.7, "band_gap_with_spin_orbit_eV": 5.08, "magnetic_order": "none"}, "run_times": {"this_property": ["HSE06 single point with band energies, 2 runs (10 atoms): 12 s (36 k-points, bands at 2 k-points) and 19 s (45 k-points, bands at 6 k-points) on 16 vCPUs (Intel Xeon).", "HSE06+SOC single point with band energies (10 atoms, 36 k-points, bands at 2 k-points): 1.8 min on 16 vCPUs (Intel Xeon).", "Together these used 37 vCPU-minutes."]}}